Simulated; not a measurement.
{"material": "amorphous Mg₀.₉Hf₀.₁O₀.₉₄N₀.₁ on GaN", "family": "amorphous insulators on GaN and silicon carbide", "design": {"channel": "GaN", "host": "Mg", "guest": "Hf", "share": 0.1, "nitrogen": 0.1}, "what": "one cell of amorphous Mg₀.₉Hf₀.₁O₀.₉₄N₀.₁", "formula": "Hf6Mg56N6O59", "method": "Quenched from the melt with the learned potential PET-MAD, which also gave the vibrations, and relaxed with its cell in r²SCAN (our DFT code). The gap with vibrations is from one snapshot, so its difference from the gap at rest is noisy. A gap is at Γ. It passes over one filled level for every 20 anions, and up to as many empty ones that are spread over fewer than ten atoms. The optical permittivity is from r²SCAN in VASP.", "check_against_measurements": {"summary": "Barriers for holes were compared with 18 photoemission values from three groups, mostly of simple oxides on GaN. A change of insulator within one group's values was 0.63 eV off, against 1.03 eV for predicting no change, but among the metal oxides alone it was hardly better than predicting no change. Barriers for electrons failed the same check (1.6 eV off, no better than no change), and oxynitrides, the interface's own dipole and the other properties are unchecked.", "properties": {"barrier for holes": {"bar": "missed, with an error in a change of 0.63 eV, where 0.5 was allowed and predicting no change gives 1.03", "least_change_taken_as_resolved": "0.65 eV"}}, "failed": {"barrier for electrons": "an error in a change of 1.63 eV, against a bar of 0.50 and 1.60 for predicting no change"}}, "known_limit": "Against 12 measured cases on GaN and SiC, ten of this method's conduction edges were within about 0.8 eV, as often high as low. MgO's was about 3 eV too low, and that of an oxide of Al and Ti 1.5 eV too high. So a change in the barrier for electrons between insulators was no better than predicting none.", "caveats": ["By our own rule, a cell is partly crystallised if its cations' strongest Bragg peak is over half a perfect crystal's. Glassy ones have 0.15 to 0.4 of it, and some lie between.", "The hybrid's gaps of these glasses can miss those of real films by about 2 eV either way. Silica's is 9.9 eV against a measured 8.9 (Afanas'ev and Stesmans, 2000), and MgO's barriers on GaN are 2.3 eV for holes and 0.1 for electrons, against a measured 1.2 and 2.8 (Supardan and colleagues, 2019)."], "quench_ps": 13.8, "partly_crystallised": false, "density_g_cm3": 3.77, "optical_permittivity_zz": 3.233, "gap_ev": {"r2scan": 2.828, "hse06": 3.61, "dielectric_dependent_pbe0": 4.813, "dielectric_dependent_pbe0_with_vibrations": 4.753}, "cations": {"Hf": {"anions_around": 5.667, "median_bond_angstrom": 2.097}, "Mg": {"anions_around": 4.393, "median_bond_angstrom": 2.014}}, "largest_force_left_ev_angstrom": 0.047, "structure_from_learned_potential": {"lattice_angstrom": [[11.54, 0.0, 0.0], [0.0, 11.54, 0.0], [0.0, 0.0, 11.54]], "sites_fractional": [["O", 0.4803, 0.2053, 0.1935], ["O", 0.6688, 0.0851, 0.0284], ["Hf", 0.9407, 0.8697, 0.005], ["O", 0.8866, 0.5493, 0.7289], ["O", 0.7777, 0.0989, 0.691], ["Mg", 0.3386, 0.1078, 0.1741], ["O", 0.3213, 0.1593, 0.6595], ["Mg", 0.5727, 0.0553, 0.1715], ["O", 0.8906, 0.2953, 0.6458], ["Mg", 0.4788, 0.0896, 0.6408], ["O", 0.4059, 0.2856, 0.4795], ["Mg", 0.9351, 0.64, 0.4385], ["O", 0.5119, 0.2429, 0.9017], ["Mg", 0.21, 0.4294, 0.1224], ["O", 0.9683, 0.9401, 0.5923], ["Hf", 0.2064, 0.0317, 0.7112], ["O", 0.9668, 0.2068, 0.9671], ["Mg", 0.2668, 0.5365, 0.6719], ["Mg", 0.2218, 0.945, 0.3575], ["O", 0.4803, 0.5932, 0.9247], ["Mg", 0.8339, 0.4534, 0.8632], ["Hf", 0.1317, 0.1505, 0.9458], ["Mg", 0.7473, 0.6129, 0.6572], ["Mg", 0.9298, 0.2918, 0.4477], ["O", 0.1853, 0.5851, 0.0732], ["Mg", 0.4052, 0.8526, 0.1698], ["Mg", 0.976, 0.9293, 0.7614], ["Mg", 0.5101, 0.6413, 0.2864], ["N", 0.5365, 0.4471, 0.3212], ["Mg", 0.1777, 0.6473, 0.4508], ["Mg", 0.1709, 0.2416, 0.2754], ["O", 0.1464, 0.6089, 0.8152], ["O", 0.56, 0.8922, 0.2303], ["Mg", 0.6819, 0.9764, 0.8987], ["O", 0.9912, 0.4527, 0.453], ["O", 0.2369, 0.8919, 0.1824], ["Mg", 0.3457, 0.6219, 0.0259], ["O", 0.0805, 0.6377, 0.3159], ["Mg", 0.4768, 0.3496, 0.6245], ["Mg", 0.6012, 0.8749, 0.6445], ["N", 0.5278, 0.7179, 0.4449], ["Mg", 0.8206, 0.9975, 0.5542], ["Mg", 0.6566, 0.4765, 0.4675], ["O", 0.1237, 0.4073, 0.6749], ["Mg", 0.6495, 0.8072, 0.1151], ["Mg", 0.3872, 0.3602, 0.9002], ["N", 0.7389, 0.3248, 0.4065], ["O", 0.3333, 0.7843, 0.9305], ["O", 0.2072, 0.3072, 0.8975], ["O", 0.5582, 0.0259, 0.7856], ["N", 0.0689, 0.12, 0.7666], ["O", 0.8634, 0.4976, 0.2038], ["Mg", 0.5739, 0.9363, 0.4022], ["Mg", 0.5122, 0.644, 0.602], ["Mg", 0.946, 0.8611, 0.2689], ["O", 0.1094, 0.2369, 0.4427], ["O", 0.6436, 0.6451, 0.1736], ["O", 0.2636, 0.51, 0.4991], ["O", 0.0719, 0.3588, 0.1922], ["Mg", 0.0082, 0.671, 0.7301], ["N", 0.7985, 0.2527, 0.1614], ["Mg", 0.3734, 0.4314, 0.4019], ["O", 0.1882, 0.0152, 0.5361], ["Mg", 0.7429, 0.7245, 0.887], ["Mg", 0.6323, 0.1915, 0.7833], ["Mg", 0.1083, 0.4441, 0.8482], ["O", 0.2825, 0.0569, 0.8755], ["Mg", 0.9592, 0.4473, 0.6232], ["Mg", 0.0514, 0.6251, 0.9873], ["O", 0.2821, 0.1023, 0.328], ["Hf", 0.4556, 0.3722, 0.1799], ["O", 0.5864, 0.2224, 0.6251], ["O", 0.4689, 0.9499, 0.5507], ["O", 0.7042, 0.8933, 0.5101], ["O", 0.9773, 0.4661, 0.9554], ["O", 0.0949, 0.9721, 0.9874], ["O", 0.6223, 0.0918, 0.3431], ["O", 0.8722, 0.1287, 0.4551], ["Mg", 0.0974, 0.0026, 0.1657], ["O", 0.0312, 0.7605, 0.103], ["Mg", 0.2812, 0.1603, 0.4843], ["Mg", 0.3852, 0.8028, 0.5172], ["Mg", 0.7076, 0.741, 0.4323], ["Mg", 0.9433, 0.3463, 0.0832], ["O", 0.6123, 0.4, 0.0937], ["O", 0.7639, 0.283, 0.8642], ["O", 0.7762, 0.5975, 0.4962], ["Hf", 0.8945, 0.1829, 0.7857], ["Mg", 0.2373, 0.2901, 0.7273], ["O", 0.3637, 0.4339, 0.0467], ["Mg", 0.6553, 0.2579, 0.0113], ["O", 0.8605, 0.0019, 0.8897], ["O", 0.2953, 0.3696, 0.2628], ["Mg", 0.7463, 0.2283, 0.5649], ["O", 0.1812, 0.1499, 0.1181], ["O", 0.8451, 0.7461, 0.3266], ["O", 0.4159, 0.0021, 0.0681], ["Mg", 0.4936, 0.7571, 0.8675], ["Mg", 0.2656, 0.9242, 0.9972], ["O", 0.5859, 0.489, 0.6305], ["Mg", 0.0345, 0.0667, 0.4719], ["O", 0.9136, 0.98, 0.1425], ["N", 0.623, 0.7185, 0.7309], ["Mg", 0.544, 0.2374, 0.3854], ["O", 0.8061, 0.7679, 0.0529], ["Mg", 0.1064, 0.8474, 0.5566], ["Mg", 0.5758, 0.5454, 0.7981], ["Mg", 0.2504, 0.7436, 0.7908], ["Mg", 0.7744, 0.1589, 0.3185], ["Mg", 0.1444, 0.3922, 0.5021], ["Mg", 0.4525, 0.0799, 0.9186], ["Mg", 0.6066, 0.5574, 0.0339], ["Mg", 0.8413, 0.1105, 0.0562], ["O", 0.0476, 0.6836, 0.5645], ["O", 0.3645, 0.4085, 0.7379], ["Mg", 0.0155, 0.4875, 0.2814], ["Hf", 0.729, 0.3928, 0.2381], ["O", 0.6167, 0.8318, 0.9524], ["O", 0.3779, 0.6856, 0.1842], ["O", 0.712, 0.5554, 0.9028], ["Mg", 0.8152, 0.6572, 0.1847], ["O", 0.1499, 0.8658, 0.7307], ["O", 0.3555, 0.69, 0.6647], ["O", 0.9354, 0.7771, 0.8469], ["O", 0.236, 0.8029, 0.4462], ["O", 0.0557, 0.969, 0.3319], ["Mg", 0.1812, 0.7131, 0.1916]]}, "structure_after_r2scan": {"lattice_angstrom": [[11.685, -0.15, 0.14], [-0.15, 11.449, -0.003], [0.14, -0.003, 11.394]], "sites_fractional": [["O", 0.4717, 0.2052, 0.1488], ["O", 0.665, 0.0924, 0.0259], ["Hf", 0.9326, 0.8754, 0.0038], ["O", 0.8842, 0.5488, 0.7279], ["O", 0.7727, 0.1037, 0.6868], ["Mg", 0.3355, 0.103, 0.1691], ["O", 0.3251, 0.1515, 0.6655], ["Mg", 0.5649, 0.061, 0.1655], ["O", 0.9003, 0.2867, 0.6366], ["Mg", 0.4803, 0.0725, 0.6492], ["O", 0.4003, 0.2862, 0.4888], ["Mg", 0.9362, 0.6708, 0.4273], ["O", 0.5175, 0.2659, 0.8917], ["Mg", 0.2104, 0.4304, 0.1299], ["O", 0.9615, 0.9391, 0.5851], ["Hf", 0.2041, 0.0265, 0.7187], ["O", 0.9624, 0.2083, 0.9688], ["Mg", 0.262, 0.531, 0.6728], ["Mg", 0.2276, 0.9345, 0.3556], ["O", 0.4805, 0.5725, 0.9042], ["Mg", 0.8349, 0.4614, 0.8735], ["Hf", 0.124, 0.1496, 0.9532], ["Mg", 0.7712, 0.6394, 0.6457], ["Mg", 0.9355, 0.2776, 0.4511], ["O", 0.1933, 0.593, 0.0872], ["Mg", 0.4133, 0.8426, 0.1498], ["Mg", 0.9678, 0.9325, 0.7558], ["Mg", 0.5244, 0.6265, 0.2957], ["N", 0.5374, 0.4384, 0.3284], ["Mg", 0.1672, 0.6388, 0.4524], ["Mg", 0.1703, 0.2345, 0.2767], ["O", 0.1414, 0.6057, 0.8197], ["O", 0.5554, 0.8976, 0.2317], ["Mg", 0.6623, 0.9721, 0.9053], ["O", 0.0023, 0.4366, 0.4554], ["O", 0.2389, 0.8694, 0.179], ["Mg", 0.351, 0.6187, 0.0225], ["O", 0.0702, 0.6349, 0.3195], ["Mg", 0.4708, 0.3369, 0.638], ["Mg", 0.602, 0.8329, 0.5951], ["N", 0.5348, 0.703, 0.4582], ["Mg", 0.815, 0.0025, 0.5514], ["Mg", 0.6596, 0.4852, 0.474], ["O", 0.1248, 0.4009, 0.6784], ["Mg", 0.6416, 0.7964, 0.1269], ["Mg", 0.415, 0.4013, 0.896], ["N", 0.7422, 0.3314, 0.4127], ["O", 0.3354, 0.7768, 0.9296], ["O", 0.1942, 0.3055, 0.9062], ["O", 0.5466, 0.0369, 0.8016], ["N", 0.065, 0.1119, 0.7695], ["O", 0.8732, 0.5046, 0.2026], ["Mg", 0.5711, 0.9557, 0.3948], ["Mg", 0.507, 0.6216, 0.6145], ["Mg", 0.9012, 0.9388, 0.3112], ["O", 0.1141, 0.2234, 0.4453], ["O", 0.6765, 0.6417, 0.2109], ["O", 0.2599, 0.5101, 0.4988], ["O", 0.0716, 0.3537, 0.196], ["Mg", 0.0081, 0.6752, 0.737], ["N", 0.7872, 0.2686, 0.1567], ["Mg", 0.3741, 0.4287, 0.4085], ["O", 0.1905, 0.0074, 0.5411], ["Mg", 0.7433, 0.7325, 0.8881], ["Mg", 0.6321, 0.1907, 0.7841], ["Mg", 0.1026, 0.4342, 0.8476], ["O", 0.2762, 0.0615, 0.8817], ["Mg", 0.9633, 0.4474, 0.6215], ["Mg", 0.0638, 0.6145, 0.9876], ["O", 0.2935, 0.0915, 0.3287], ["Hf", 0.4534, 0.369, 0.1791], ["O", 0.5825, 0.2142, 0.6169], ["O", 0.4734, 0.9377, 0.5471], ["O", 0.7085, 0.8984, 0.4776], ["O", 0.9785, 0.4651, 0.9577], ["O", 0.0945, 0.9604, 0.9915], ["O", 0.6081, 0.1124, 0.3344], ["O", 0.8784, 0.1063, 0.4184], ["Mg", 0.0944, 0.9882, 0.1681], ["O", 0.0085, 0.7409, 0.0858], ["Mg", 0.2872, 0.1518, 0.4864], ["Mg", 0.3852, 0.7863, 0.5172], ["Mg", 0.7094, 0.7387, 0.3936], ["Mg", 0.9413, 0.3505, 0.0888], ["O", 0.6077, 0.4156, 0.0971], ["O", 0.7674, 0.2892, 0.8582], ["O", 0.7825, 0.6094, 0.4827], ["Hf", 0.8931, 0.1795, 0.7884], ["Mg", 0.2403, 0.2843, 0.7383], ["O", 0.3616, 0.4376, 0.0524], ["Mg", 0.6517, 0.2689, 0.0141], ["O", 0.8539, 0.0076, 0.8871], ["O", 0.2949, 0.3652, 0.2689], ["Mg", 0.743, 0.2501, 0.5783], ["O", 0.1777, 0.1392, 0.1241], ["O", 0.8597, 0.776, 0.3183], ["O", 0.4119, 0.9959, 0.0633], ["Mg", 0.4933, 0.7472, 0.8549], ["Mg", 0.2657, 0.9199, 0.9946], ["O", 0.5872, 0.4726, 0.6366], ["Mg", 0.0436, 0.0619, 0.4745], ["O", 0.9128, 0.9934, 0.1438], ["N", 0.6329, 0.7131, 0.7253], ["Mg", 0.5552, 0.2542, 0.4169], ["O", 0.7935, 0.7875, 0.0544], ["Mg", 0.1063, 0.8465, 0.5561], ["Mg", 0.6088, 0.5418, 0.7989], ["Mg", 0.2482, 0.7409, 0.7925], ["Mg", 0.7627, 0.1772, 0.3144], ["Mg", 0.149, 0.3794, 0.5053], ["Mg", 0.444, 0.1025, 0.9252], ["Mg", 0.5938, 0.5781, 0.0464], ["Mg", 0.8325, 0.1183, 0.0565], ["O", 0.0395, 0.6841, 0.5664], ["O", 0.3567, 0.4091, 0.7374], ["Mg", 0.0114, 0.4799, 0.2907], ["Hf", 0.7275, 0.4136, 0.2381], ["O", 0.6047, 0.818, 0.9583], ["O", 0.4609, 0.6755, 0.1412], ["O", 0.7181, 0.565, 0.9233], ["Mg", 0.8504, 0.677, 0.1761], ["O", 0.1436, 0.8575, 0.7329], ["O", 0.3571, 0.6852, 0.6714], ["O", 0.9189, 0.7846, 0.8387], ["O", 0.2385, 0.7924, 0.4481], ["O", 0.0642, 0.9617, 0.3347], ["Mg", 0.141, 0.7213, 0.1904]]}, "run_times": ["r²SCAN and HSE06 on the channel's crystal in our DFT code (4 atoms): 11 s on 16 vCPUs (Intel Xeon).", "melt, quench and vibrations of the glass with PET-MAD, 6 runs (127 atoms): 2,554 to 3,021 s each on 4 vCPUs (AMD EPYC).", "r²SCAN relaxation of the glass in our DFT code, 6 runs (127 atoms): 106 to 870 s each on 16 vCPUs (AMD EPYC).", "levels of the glass in our DFT code, once with HSE06 and twice with dielectric-dependent PBE0, 6 runs (127 atoms): 362 to 662 s each on 16 vCPUs (AMD EPYC).", "melt and quench of the insulator on the channel with PET-MAD, 10 runs (314 atoms): 1,157 to 3,369 s each on 16 vCPUs (AMD EPYC, Intel Xeon).", "r²SCAN relaxation of the stack in our DFT code, 10 runs (404 atoms): 398 to 918 s each on 16 vCPUs (AMD EPYC, Intel Xeon)."]}